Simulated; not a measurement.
{"formula": "BaPdIn2", "space_group": "Cmcm", "property": "surface energy and work function", "of": {"face": "(0 0 1)", "termination": "In, with BaPd at 1.55 Å beneath it as cut"}, "method": {"name": "r²SCAN on a slab", "program": "dft", "known_error": "In our r²SCAN tests, work functions were 0.2 eV too low on average and up to 0.7 (37 faces of 16 crystals), and five elements' mean surface energies within 21% of measurement; compounds' are untested."}, "notes": ["The surface stress is rough: in our test on one face of a metal, it went from 0.8 to 1.9 N/m with the mesh and the thickness.", "The cut breaks 14.7 Ba–In (3.67 Å), 7.4 In–In (3.14 Å), 7.4 Pd–In (2.78 Å) and 3.7 Ba–Ba (4.18 Å) bonds per nm², for the two new faces together.", "The slab is bare and stoichiometric. A learned potential (PET-OMat) chose its cut and starting positions, from which r²SCAN relaxed it. A reconstruction may have been missed, and no other thickness was tried."], "values": {"surface_energy_J_per_m2": 0.84, "work_function_eV": 3.79, "tensile_surface_stress_averaged_over_directions_N_per_m": 0.4, "outer_atoms_move_out_from_slab_middle_A": {"In": -0.12}}, "structure": {"cell": {"a": 4.571, "b": 11.886, "c": 8.051}, "sites": [["Ba", "4c", 0, 0.0471, 0.25], ["Pd", "4c", 0, 0.7756, 0.25], ["In", "8f", 0, 0.3315, 0.0575]], "relaxed_in": "r²SCAN", "starting_structure": "a calculated one from the Materials Project", "slab": {"atoms": 16, "thickness_A": 16.1, "surface_cell": {"a": 4.57, "b": 6.37, "gamma": 69.0}}}, "ground_state": {"method": "r²SCAN", "program": "dft", "energy_above_hull_meV_per_atom": 0, "magnetic_order": "none"}, "run_times": {"this_property": ["The learned potential PET-OMat, first guess at the structure, which DFT may not use (8 atoms): 10 s on 4 vCPUs (Intel Xeon).", "The learned potential PET-OMat, screening and relaxations of candidate slabs, 3 runs (at most 112 atoms): from 27 s (1 face) to 2.0 min (13 faces) on 16 vCPUs, summing to 3.0 min.", "r²SCAN relaxation in a fixed cell, 3 runs (cell with vacuum): from 34 s (16 atoms, 64 k-points, 4 steps) to 57 s (40 atoms, 20 k-points, 7 steps) on 16 vCPUs, summing to 2.2 min.", "r²SCAN single point, 6 runs: from 15 s (8 atoms, 924 k-points) to 42 s (8 atoms, 1,015 k-points) on 16 vCPUs, summing to 3.1 min.", "Together these used 2.2 vCPU-hours.", "These runs were for 3 cuts of its faces together."]}}